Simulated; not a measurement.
{"formula": "TiCuSi2", "space_group": "P4/nmm", "property": "electric field gradients and quadrupole couplings", "method": {"name": "r²SCAN", "program": "dft", "known_error": "In our tests on 74 crystals, 83 quadrupole couplings of various elements lay typically 10% from the measured ones, and within 25% four times in five, though small ones can be far off."}, "notes": ["The gradients are for atoms at rest. Vzz is the tensor's principal value of largest size. A coupling is the size of eQVzz/h, for the isotope's tabulated quadrupole moment Q (Stone, IAEA, INDC(NDS)-0833, 2021). A site's number counts its element's sites in the structure's order."], "caution": "Some of these results are doubtful; see the notes after them.", "structure": {"origin_choice": 2, "cell": {"a": 3.572, "c": 8.518}, "sites": [["Ti", "2c", 0.25, 0.25, 0.2687], ["Cu", "2a", 0.75, 0.25, 0], ["Si", "2b", 0.75, 0.25, 0.5], ["Si", "2c", 0.25, 0.25, 0.8127]], "relaxed_in": "r²SCAN", "starting_structure": "a calculated one from the Alexandria database"}, "values": {"sites": {"Ti": {"Vzz_1e21_V_per_m2": -0.69, "asymmetry": 0.0, "isotope": "49Ti", "quadrupole_coupling_size_MHz": 4.1, "highest_NQR_line_MHz": 0.879}, "Cu": {"Vzz_1e21_V_per_m2": 0.7, "asymmetry": 0.0, "Vzz_axis": "along c", "isotope": "63Cu", "quadrupole_coupling_size_MHz": 3.72, "highest_NQR_line_MHz": 1.86}, "Si1": {"Vzz_1e21_V_per_m2": -2.6, "asymmetry": 0.0}, "Si2": {"Vzz_1e21_V_per_m2": 3.95, "asymmetry": 0.0}}}, "ground_state": {"method": "r²SCAN", "program": "dft", "energy_above_hull_meV_per_atom": 0, "magnetic_order": "none"}, "notes_on_the_results": {"notes": ["By Löwdin's projections, Cu's d orbitals hold 9.69 electrons, and dxy + dx²−y² − (dxz + dyz)/2 − dz² is +0.03, with z along the axis of Vzz. These counts move charge from anions to cations, so they compare only between sites with like neighbours, and to about 0.03 electron. A positive imbalance makes Vzz more positive, but uneven p orbitals, which aren't counted, often outweigh it.", "At Ti, Si1 and Si2, a coarser mesh of k-points may change the gradient by up to a quarter, or by 0.04 × 10²¹ V/m² where it is small."]}, "run_times": {"this_property": ["r²SCAN single point with electric field gradients (8 atoms, 3,584 k-points): 11 s on 16 vCPUs (AMD EPYC).", "r²SCAN single point with electric field gradients (8 atoms, 1,620 k-points): 19 s on 4 vCPUs (AMD EPYC).", "r²SCAN single point (8 atoms, 784 k-points): 15 s on 4 vCPUs (AMD EPYC).", "Together these used 5.2 vCPU-minutes."]}}